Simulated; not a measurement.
{"fragment": "Si2H6", "formula": "Si2H6", "covered_by": "Ir*, 30 in the cell, or 19.1 a nm²", "face": "IrSi(011)", "about": "Part of a network of reactions for the thermal atomic layer deposition of IrSi on itself. The slab was cut from the crystal at rev-vdW-DF2's lattice (a = 5.556, b = 3.295, c = 6.265 Å), and is 7.4 Å thick, with its lowest 50% of atoms held and Si outermost. In rev-vdW-DF2 it had the lowest surface energy, by only 1 to 3%, of 38 endings of 9 low-index faces that aren't polar, each in its smallest cell, at chemical potentials midway between those of the film's equilibria with its two neighbouring solids. In rev-vdW-DF2's tests of this slab with Cl, CO and an adatom, a finer k-mesh than the energies' moved an energy of adsorption by up to 0.03 eV (1.6%), and more held layers by 0.07 eV (4.1%), where the percentages are of those energies' mean size.", "method": "Plane-wave PAW DFT in our DFT code. rev-vdW-DF2 made the structures and vibrations, from starts that learned potentials proposed, and r²SCAN+rVV10, optB88-vdW and RPBE are single points on those structures. optB88-vdW is close kin to rev-vdW-DF2, so their agreement shows little. RPBE has no dispersion, so it binds large fragments too weakly, to the slab and to each other. A star marks what is adsorbed. Energies are electronic, with no zero-point energy unless they say so. PET-MAD ran with D3 dispersion. The slab is Ir48Si48, with its lowest 48 atoms held, in a cell of 1.57 nm² by 27.5 Å, with a dipole correction. Its k-mesh is 2×2 shifted for structures and 2×2 shifted for energies, which are extrapolated from a Gaussian smearing of 0.2 eV. Each energy had a search for lower electronic states. rev-vdW-DF2's also tested for a magnet, and the other methods have spin only where it found one. In a bond or a structure the slab's atoms are marked (s) and the layer's (l), and z is from the slab's highest atom under the layer alone. Atoms count as bonded within 1.22 times the sum of their covalent radii plus 0.1 Å, and hollows of different stacking aren't told apart. The layer serves as the surface. Its atoms stay near their places in the lowest arrangement found in which all touch the slab, and none of the slab's moves by over about 1.8 Å. Each energy is taken against that layer alone. Whatever the equation names is added to the whole layer. Whether such a layer would form, or last at a process's temperature, isn't tested here.", "the_layer_alone_in_rev-vdW-DF2": {"copies_by_their_bonds": {"Ir to 1 Si": 10, "Ir to 1 Ir and 2 Si": 6, "no bond to the slab": 4, "Ir to 1 Ir": 2, "Ir to 1 Ir and 1 Si": 2, "Ir to 2 Ir and 1 Si": 2, "Ir to 4 Ir and 2 Si": 2, "Ir to 4 Ir and 3 Si": 2}, "contacts_of_bonding_length_between_copies": {"Ir–Ir": 92}}, "known_errors": ["Against 9 binding energies of H, O and small molecules on Ru, Rh and Ir, derived from measurements, the mean absolute error was 0.33 eV (29% of the mean size) in rev-vdW-DF2, 0.49 (43%) in r²SCAN+rVV10, 0.33 (29%) in optB88-vdW and 0.29 (25%) in RPBE. In rev-vdW-DF2, all of them were too strong. RPBE's error is mostly that of NH₃ and two alkanes, which it binds too weakly or not at all. In rev-vdW-DF2, 7 differences between them of over 0.2 eV (0.61 on average) were 25% off, and 100% had the right sign. So rev-vdW-DF2 missed our pass mark (0.2 eV and 25%, with differences under 50% off and 85% right in sign). Trends between faces are barely tested. No measured case had a halogen, a precursor or a large ligand, or was on Mo or a compound.", "That check is of clean faces. Among spectators only two values were checked, water's binding among O on Ru and CO's barrier to burning among O on Rh (with 0.44 of a layer, against the measured 0.5), and the mean absolute error was 0.18 eV (20% of the mean size) in rev-vdW-DF2, 0.33 (37%) in r²SCAN+rVV10, 0.18 (21%) in optB88-vdW and 0.27 (30%) in RPBE. These are too few for a pass.", "A lower arrangement may exist. A fragment that is no step's reactant has seldom had such a start.", "Of 161 random states and tops on covered faces, a search twice as long from another seed found one lower by over 0.1 eV for 29 (18%), by 1.12 eV at most, and only a higher one for 25. It found one for 1 of the 2 that had none.", "In 14 random cases with no spin in the narrower cells, VASP's r²SCAN+rVV10 gave the saddles' heights over their two ends within 0.008 eV of this program's on average (1.0% of their mean size), and 0.04 eV at worst."], "search": "The learned potential PET-MAD relaxed 40 starts. The starts brought the free molecule down onto the layer, so a lower form may lie behind a barrier. Another learned potential relaxed the lowest again, with more starts. DFT relaxed 2 of the proposed structures.", "outcome": "No minimum was found in which it and the layer both stay whole. In rev-vdW-DF2 the lowest of the starts that broke gave SiH2* + SiH* + 3 H*.", "run_times": ["a search for a fragment's layers with the learned potential PET-MAD (132 atoms): 4,849 s on 16 vCPUs (AMD EPYC).", "anneals by molecular dynamics, and relaxations with a learned potential, and not DFT (126 atoms): 136 s on one shared H100.", "relaxations with a learned potential, and not DFT, 2 runs (126 to 134 atoms): 2 to 11 s each on one shared H100.", "rev-vdW-DF2 relaxation of a slab in our DFT code, 6 runs (126 to 134 atoms): 438 to 1,133 s each on 16 vCPUs (AMD EPYC, Intel Xeon).", "rev-vdW-DF2 single point on a slab in our DFT code, with a search for lower electronic states, 3 runs (126 atoms): 56 to 1,202 s each on 16 vCPUs (AMD EPYC, Intel Xeon).", "a search for a fragment's poses with the learned potential PET-MAD (134 atoms): 717 s on 16 vCPUs (Intel Xeon).", "r²SCAN+rVV10 single point on a slab in our DFT code, with a search for lower electronic states (126 atoms): 240 s on 16 vCPUs (AMD EPYC).", "optB88-vdW single point on a slab in our DFT code, with a search for lower electronic states (126 atoms): 52 s on 16 vCPUs (AMD EPYC).", "RPBE single point on a slab in our DFT code, with a search for lower electronic states (126 atoms): 150 s on 16 vCPUs (Intel Xeon)."]}